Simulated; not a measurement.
{"formula": "CoSb2O6", "space_group": "P4_2/mnm", "property": "relaxed structure and ground state", "method": {"name": "PBE0", "program": "dft", "in_general": "The crystal is relaxed with density functional theory in a plane-wave PAW code, using PBE0, a hybrid functional with a quarter of exact exchange, with spin. DFT starts from a learned potential's guess (PET-MAD or PET-OMat) where that lies near the starting structure, and from the starting structure too where the guess goes far. A few collinear magnetic orders are tried wherever a moment survives, and the relaxation keeps the starting symmetry unless such an order lowers it. All this is at 0 K, for perfectly ordered crystals, without zero-point energy, spin–orbit coupling, a Hubbard U or long-range dispersion forces. Here r²SCAN relaxes each crystal first and searches its magnetic orders. PBE0 then relaxes it again on a coarser k-mesh, and its energy is corrected to the usual mesh by the change that r²SCAN shows between the two. In HSE06, where we tested it, that leaves an error of about 2 meV per atom in an insulator, and up to 20 in a metal. Where both functionals give a crystal no moments and a gap of over 0.15 eV, and r²SCAN shows that the coarser mesh displaces its structure, that is corrected in the same way.", "caveats": ["The hcp Co that was compared keeps the crystal's symmetry. In our tests in HSE06, a state of its d orbitals with lower symmetry lay up to 0.11 eV per atom below that, though still above fcc Co."]}, "notes": ["The hcp Co that was compared keeps the crystal's symmetry. In our tests in HSE06, a state of its d orbitals with lower symmetry lay up to 0.11 eV per atom below that, though still above fcc Co."], "caution": "Some of these results are doubtful; see the notes after them.", "values": {"volume_Å3_per_atom": 11.22, "density_g_per_cm3": 6.55, "formation_energy_eV_per_atom": -1.491, "band_gap_eV": 2.74, "least_direct_gap_eV": 2.74, "magnetic_order": "antiferromagnetic", "net_spin_moment_μB_per_formula_unit": 0.0, "largest_atomic_spin_moment_μB": 2.63}, "structure": {"cell": {"a": 4.665, "c": 9.283}, "sites": [["Co", "2a", 0, 0, 0], ["Sb", "4e", 0, 0, 0.3321], ["O", "4f", 0.3114, 0.3114, 0], ["O", "8j", 0.3008, 0.3008, 0.3261]], "relaxed_in": "PBE0", "starting_structure": "a measured one from the Crystallography Open Database", "before_relaxation": {"space_group": "P4_2/mnm", "cell": {"a": 4.65, "c": 9.276}, "sites": [["Co", "2a", 0, 0, 0], ["Sb", "4e", 0, 0, 0.3358], ["O", "4f", 0.3082, 0.3082, 0], ["O", "8j", 0.3026, 0.3026, 0.3264]]}}, "measured": ["Measured at an unlisted temperature: a = 4.650 Å and c = 9.276 Å (Reimers et al., Journal of Solid State Chemistry 83, 20, 1989; COD 1530639). The relaxed volume is 0.7% larger. In the measured cell, the relaxed fractional coordinates put every atom within 0.04 Å of its measured place."], "notes_on_the_results": {"notes": ["Relaxed CoSb₂O₆: space group P4_2/mnm, 18 atoms in the primitive cell, 11.22 Å³ per atom, 6.55 g/cm³", "Neighbours: Co has 6 O (2 at 2.05 and 4 at 2.08 Å) [CoO₆ octahedron, angles 78 to 102°]. Sb has 6 O (2 at 1.97 and 4 at 1.99 Å) [SbO₆ octahedron, angles 77 to 100°]. O1 has 2 Sb at 1.99 Å and 1 Co at 2.05 Å. O2 has 2 Sb at 1.97 and 1.99 Å and 1 Co at 2.08 Å. The shortest Co–Sb distance is 3.08 Å and Sb–Sb 3.12 Å.", "Formation energy: −1.491 eV per atom, from ferromagnetic fcc Co (space group Fm-3m; PBE0 puts this form 130 meV per atom lower than hcp Co), rhombohedral Sb (space group R-3m) and O₂ molecules.", "Magnetism: antiferromagnetic, with no net moment. Spins are opposed in half of the Co–Co pairs at 4.67 Å and in half at 5.69 Å. The spins form (100) layers 2.3 Å apart, two up and two down. The moments within atomic spheres, whose radii are about 0.4 of each atom's shortest bond and so grow with it, are Co ±2.63, O2 ±0.03 μB. r²SCAN searched the magnetic orders from six collinear starts, and its best with opposed spins was then relaxed in PBE0, as were parallel spins. In PBE0 it lies 3.1 meV per Co below them. In r²SCAN itself, the best order with opposed spins lies 6.3 meV per Co below parallel spins.", "r²SCAN had relaxed the crystal to 11.26 Å³ per atom.", "The first relaxation, in r²SCAN, ended with no gap, so PBE0 was also started from the starting structure. That start ended within 4 meV per atom of the first, which is too near to rank them on these k-meshes. The first one's result is given.", "Band gap (PBE0): 2.74 eV, direct. That is in the zone of the magnetic cell, which is twice as large as the crystal's primitive cell and folds its bands. On this structure r²SCAN's gap is 0.28 eV, and direct."]}, "run_times": {"this_calculation": ["r²SCAN single point, 17 runs: from 9 s (18 atoms, 100 k-points, light settings) to 1.8 min (36 atoms, 64 k-points, spin-polarised, light settings) on 4 vCPUs, summing to 6.4 min.", "r²SCAN single point, 13 runs (spin-polarised): from 10 s (36 atoms, 32 k-points) to 46 s (36 atoms, 216 k-points) on 16 vCPUs, summing to 5.7 min.", "r²SCAN relaxation (18 atoms, 192 k-points, spin-polarised, 5 steps): 62 s on 4 vCPUs (Intel Xeon Platinum 8175M).", "r²SCAN+U single point, 12 runs: from 8 s (18 atoms, 54 k-points, spin-polarised, light settings) to 44 s (18 atoms, 192 k-points, spin-polarised) on 4 vCPUs, summing to 5.0 min.", "r²SCAN+U single point, 4 runs (36 atoms, spin-polarised): from 15 s (32 k-points, light settings) to 83 s (96 k-points) on 16 vCPUs (Intel Xeon), summing to 2.3 min.", "r²SCAN+U search for the lowest filling of the orbitals, 2 runs (spin-polarised, light settings): 35 s (36 atoms, 8 k-points) and 40 s (18 atoms, 16 k-points) on 4 vCPUs.", "PBE0 single point, 2 runs (36 atoms, 32 k-points, spin-polarised): 55 s to 2.7 min each on 32 vCPUs.", "PBE0 single point, 3 runs (spin-polarised): from 29 s (18 atoms, 64 k-points) to 3.7 min (36 atoms, 45 k-points) on 16 vCPUs, summing to 5.2 min.", "PBEsol+U single point, 8 runs (spin-polarised): from 6 s (18 atoms, 18 k-points) to 36 s (36 atoms, 8 k-points) on 4 vCPUs, summing to 2.1 min.", "PBEsol+U search for the lowest filling of the orbitals, 4 runs (spin-polarised, light settings): from 14 s (18 atoms, 18 k-points) to 1.9 min (36 atoms, 8 k-points) on 4 vCPUs, summing to 3.5 min.", "PBE0 single point, 2 runs (36 atoms, 32 k-points, spin-polarised): 5.5 to 17 min each on 32 vCPUs.", "PBE0 single point, 2 runs (18 atoms, 64 k-points, spin-polarised): 4.2 to 4.9 min each on 16 vCPUs (Intel Xeon).", "PBE0 relaxation, 2 runs (36 atoms, 32 k-points, spin-polarised, 5 steps): 3.2 to 4.4 min each on 32 vCPUs.", "PBE0 relaxation, 2 runs (18 atoms, 64 k-points, spin-polarised, 5 steps): 97 s to 5.5 min each on 16 vCPUs (AMD EPYC).", "r²SCAN single point with band energies, 2 runs (36 atoms, 90 k-points, spin-polarised): 39 s (bands at 4 k-points) and 87 s (bands at 61 k-points) on 16 vCPUs (Intel Xeon).", "Together these used 27 vCPU-hours."]}}